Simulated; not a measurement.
{"formula": "Ba2Sr2Cu", "space_group": "P4/mmm", "property": "electric field gradients and quadrupole couplings", "method": {"name": "r²SCAN", "program": "dft", "known_error": "In our tests on 74 crystals, 83 quadrupole couplings of various elements lay typically 10% from the measured ones, and within 25% four times in five, though small ones can be far off."}, "notes": ["The gradients are for atoms at rest. Vzz is the tensor's principal value of largest size. A coupling is the size of eQVzz/h, for the isotope's tabulated quadrupole moment Q (Stone, IAEA, INDC(NDS)-0833, 2021). A site's number counts its element's sites in the structure's order."], "caution": "Some of these results are doubtful; see the notes after them.", "values": {"sites": {"Ba1": {"Vzz_1e21_V_per_m2": -6.5, "asymmetry": 0.0, "isotope": "137Ba", "quadrupole_coupling_size_MHz": 37.1, "highest_NQR_line_MHz": 18.5}, "Ba2": {"Vzz_1e21_V_per_m2": -0.5, "asymmetry": 0.0, "isotope": "137Ba", "quadrupole_coupling_size_MHz": 2.86, "highest_NQR_line_MHz": 1.43}, "Sr": {"Vzz_1e21_V_per_m2": -5.74, "asymmetry": 0.0, "isotope": "87Sr", "quadrupole_coupling_size_MHz": 42.3, "highest_NQR_line_MHz": 7.05}, "Cu": {"Vzz_1e21_V_per_m2": 2.01, "asymmetry": 0.0, "Vzz_axis": "along c (towards a neighbouring Ba)", "isotope": "63Cu", "quadrupole_coupling_size_MHz": 10.7, "highest_NQR_line_MHz": 5.34}}}, "structure": {"cell": {"a": 6.281, "c": 6.389}, "sites": [["Ba", "1a", 0, 0, 0], ["Ba", "1c", 0.5, 0.5, 0], ["Sr", "2e", 0, 0.5, 0.5], ["Cu", "1b", 0, 0, 0.5]], "relaxed_in": "r²SCAN", "starting_structure": "a calculated one from the Alexandria database"}, "ground_state": {"method": "r²SCAN", "program": "dft", "energy_above_hull_meV_per_atom": 66, "magnetic_order": "none"}, "notes_on_the_results": {"notes": ["By Löwdin's projections, Cu's d orbitals hold 9.78 electrons, and dxy + dx²−y² − (dxz + dyz)/2 − dz² is +0.01, with z along the axis of Vzz. These counts move charge from anions to cations, so they compare only between sites with like neighbours, and to about 0.03 electron. A positive imbalance makes Vzz more positive, but uneven p orbitals, which aren't counted, often outweigh it.", "At Ba1, Ba2 and Sr, a coarser mesh of k-points may change the gradient by up to a quarter, or by 0.04 × 10²¹ V/m² where it is small."]}, "run_times": {"this_property": ["r²SCAN single point with electric field gradients, 2 runs (5 atoms): 22 s (686 k-points) and 35 s (1,568 k-points) on 4 vCPUs (AMD EPYC).", "r²SCAN single point (5 atoms, 360 k-points): 19 s on 4 vCPUs (AMD EPYC).", "Together these used 5.1 vCPU-minutes."]}}